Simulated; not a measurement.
{"series": "Atoms on a site of Hf, beside a vacancy on a site of S, in monolayer HfS₂", "what_changes": "what is put in", "about": "These values are gathered from the members' own records, and the series may have further members that aren't given here. A pair of members is compared in the methods that have both. The methods disagree on it if two put it in opposite orders, each by more than any stated margin, and it's otherwise too close to tell if one is within that margin. Signs are counted likewise. A percentage is null where the mean size is within the margin. Agreement between methods doesn't show that they're right.", "quantities": [{"quantity": "the neutral defect's formation energy, with every element from its own phase, in eV", "methods_and_checks": ["Plane-wave DFT, of single defects or pairs in free-standing monolayers, in cells of 72 to 252 sites at Γ, with no spin–orbit coupling. Each charge's lowest shape and spin was searched for, and charged cells are corrected to a lone defect. HSE06, r²SCAN+rVV10 and rev-vdW-DF2 are relaxed on their own lattices. The screened hybrid, whose exact exchange follows the sheet's screening, is a single point on HSE06's structure. X_Y is X on a site of Y, v a vacancy, ad an adatom and i an interstitial. The levels missed their lab check, by about 15% of the gap against 12 that were measured on substrates, and ordered those no better than chance. HSE06's type of doping was right in 24 of 26 cases. No formation energy was checked against a measurement."], "members": [{"member": "v_Hf–v_S", "HSE06": 8.42, "r²SCAN+rVV10": 8.64, "rev-vdW-DF2": 7.82}, {"member": "Al_Hf–v_S", "note": "A carrier spreads over the cell, so this value depends on the cell's size. In r²SCAN+rVV10 it moves by +0.14 eV from Γ to the zone's boundary.", "HSE06": 5.08, "r²SCAN+rVV10": 5.1, "rev-vdW-DF2": 4.47}, {"member": "Si_Hf–v_S", "note": "The defect overlaps its images, so this value depends on the cell's size. In r²SCAN+rVV10 it moves by +0.25 eV from Γ to the zone's boundary.", "HSE06": 6.84, "r²SCAN+rVV10": 6.93, "rev-vdW-DF2": 6.07}, {"member": "Ti_Hf–v_S", "note": "The defect overlaps its images, so this value depends on the cell's size. In r²SCAN+rVV10 it moves by +0.12 eV from Γ to the zone's boundary. In rev-vdW-DF2 a carrier spreads over the cell, unlike in HSE06.", "HSE06": 4.0, "r²SCAN+rVV10": 4.28, "rev-vdW-DF2": 3.77}, {"member": "V_Hf–v_S", "note": "Its reservoir is a metal that HSE06 suits poorly.", "HSE06": 4.02, "r²SCAN+rVV10": 4.88, "rev-vdW-DF2": 4.87}, {"member": "Cr_Hf–v_S", "note": "Its reservoir is a metal that HSE06 suits poorly.", "HSE06": 4.93, "r²SCAN+rVV10": 5.41, "rev-vdW-DF2": 5.44}, {"member": "Mn_Hf–v_S", "note": "Its reservoir is a metal that HSE06 suits poorly.", "HSE06": 4.57, "r²SCAN+rVV10": 5.13, "rev-vdW-DF2": 5.58}, {"member": "Fe_Hf–v_S", "note": "Its reservoir is a metal that HSE06 suits poorly.", "HSE06": 5.56, "r²SCAN+rVV10": 6.52, "rev-vdW-DF2": 6.37}, {"member": "Co_Hf–v_S", "note": "Its reservoir is a metal that HSE06 suits poorly.", "HSE06": 5.64, "r²SCAN+rVV10": 6.69, "rev-vdW-DF2": 6.7}, {"member": "Ni_Hf–v_S", "note": "Its reservoir is a metal that HSE06 suits poorly.", "HSE06": 5.86, "r²SCAN+rVV10": 6.65, "rev-vdW-DF2": 6.5}, {"member": "Y_Hf–v_S", "note": "A carrier spreads over the cell, so this value depends on the cell's size. In r²SCAN+rVV10 it moves by +0.15 eV from Γ to the zone's boundary.", "HSE06": 2.67, "r²SCAN+rVV10": 2.7, "rev-vdW-DF2": 2.3}, {"member": "Zr_Hf–v_S", "note": "A carrier spreads over the cell, so this value depends on the cell's size. In r²SCAN+rVV10 it moves by +0.26 eV from Γ to the zone's boundary.", "HSE06": 3.99, "r²SCAN+rVV10": 3.88, "rev-vdW-DF2": 3.28}, {"member": "Nb_Hf–v_S", "note": "The defect overlaps its images, so this value depends on the cell's size. In r²SCAN+rVV10 it moves by +0.13 eV from Γ to the zone's boundary.", "HSE06": 5.4, "r²SCAN+rVV10": 5.63, "rev-vdW-DF2": 5.16}, {"member": "Mo_Hf–v_S", "note": "In rev-vdW-DF2 a carrier spreads over the cell, unlike in HSE06.", "HSE06": 6.5, "r²SCAN+rVV10": 6.8, "rev-vdW-DF2": 6.5}, {"member": "Ru_Hf–v_S", "note": "Its reservoir is a metal that HSE06 suits poorly.", "HSE06": 6.45, "r²SCAN+rVV10": 7.05, "rev-vdW-DF2": 6.4}, {"member": "Sn_Hf–v_S", "note": "The defect overlaps its images, so this value depends on the cell's size. In r²SCAN+rVV10 it moves by +0.13 eV from Γ to the zone's boundary.", "HSE06": 6.25, "r²SCAN+rVV10": 6.31, "rev-vdW-DF2": 5.59}, {"member": "Ta_Hf–v_S", "note": "The defect overlaps its images, so this value depends on the cell's size. In r²SCAN+rVV10 it moves by +0.18 eV from Γ to the zone's boundary. In rev-vdW-DF2 a carrier spreads over the cell, unlike in HSE06.", "HSE06": 5.89, "r²SCAN+rVV10": 6.04, "rev-vdW-DF2": 5.31}, {"member": "W_Hf–v_S", "note": "The defect overlaps its images, so this value depends on the cell's size. In r²SCAN+rVV10 it moves by +0.15 eV from Γ to the zone's boundary.", "HSE06": 7.49, "r²SCAN+rVV10": 7.66, "rev-vdW-DF2": 6.9}, {"member": "Re_Hf–v_S", "note": "Its reservoir is a metal that HSE06 suits poorly.", "HSE06": 7.6, "r²SCAN+rVV10": 7.95, "rev-vdW-DF2": 7.22}], "agreement": {"margin": 0.1, "all methods": {"on_each_member's_sign": {"agree": 19, "disagree": 0}, "on_each_pair's_order": {"agree": 140, "disagree": 21, "too_close_to_tell": 10}}, "r²SCAN+rVV10 against HSE06": {"on_each_member's_sign": {"agree": 19, "disagree": 0}, "on_each_pair's_order": {"agree": 156, "disagree": 7, "too_close_to_tell": 8}, "mean_difference": 0.373, "mean_absolute_difference_as_percent_of_the_mean_size": 6.8, "mean_absolute_difference_in_changes_between_members_as_percent_of_their_mean_size": 23.6}, "rev-vdW-DF2 against HSE06": {"on_each_member's_sign": {"agree": 19, "disagree": 0}, "on_each_pair's_order": {"agree": 140, "disagree": 21, "too_close_to_tell": 10}, "mean_difference": -0.0479, "mean_absolute_difference_as_percent_of_the_mean_size": 10.0, "mean_absolute_difference_in_changes_between_members_as_percent_of_their_mean_size": 43.8}}}, {"quantity": "the (+1/0) level, in eV above the middle of each method's own gap", "methods_and_checks": ["Plane-wave DFT, of single defects or pairs in free-standing monolayers, in cells of 72 to 252 sites at Γ, with no spin–orbit coupling. Each charge's lowest shape and spin was searched for, and charged cells are corrected to a lone defect. HSE06, r²SCAN+rVV10 and rev-vdW-DF2 are relaxed on their own lattices. The screened hybrid, whose exact exchange follows the sheet's screening, is a single point on HSE06's structure. X_Y is X on a site of Y, v a vacancy, ad an adatom and i an interstitial. The levels missed their lab check, by about 15% of the gap against 12 that were measured on substrates, and ordered those no better than chance. HSE06's type of doping was right in 24 of 26 cases. No formation energy was checked against a measurement."], "members": [{"member": "v_Hf–v_S", "note": "HSE06's gap is 2.18 eV. At the charge +1, r²SCAN+rVV10 has another shape or spin than HSE06, and rev-vdW-DF2 starts from that. In HSE06 the charge +1 is never the lowest (negative U).", "HSE06": -0.92, "screened hybrid": -0.95, "r²SCAN+rVV10": -0.93}, {"member": "Al_Hf–v_S", "note": "HSE06's gap is 2.18 eV. A carrier spreads over the cell, so this is a shallow, band-like level whose depth is mostly set by the cell's size, above all in the screened hybrid. In r²SCAN+rVV10 it moves by +0.06 eV from Γ to the zone's boundary.", "HSE06": 0.84, "screened hybrid": 0.87, "r²SCAN+rVV10": 0.61, "rev-vdW-DF2": 0.41}, {"member": "Si_Hf–v_S", "note": "HSE06's gap is 2.18 eV.", "HSE06": 0.48, "screened hybrid": 0.45, "r²SCAN+rVV10": 0.39, "rev-vdW-DF2": 0.2}, {"member": "Ti_Hf–v_S", "note": "HSE06's gap is 2.18 eV. In rev-vdW-DF2 a carrier spreads over the cell, unlike in HSE06.", "HSE06": 0.72, "screened hybrid": 0.64, "r²SCAN+rVV10": 0.53, "rev-vdW-DF2": 0.38}, {"member": "V_Hf–v_S", "note": "HSE06's gap is 2.18 eV.", "HSE06": 0.18, "screened hybrid": 0.11, "r²SCAN+rVV10": 0.11, "rev-vdW-DF2": 0.09}, {"member": "Cr_Hf–v_S", "note": "HSE06's gap is 2.18 eV.", "HSE06": 0.11, "screened hybrid": 0.17, "r²SCAN+rVV10": 0.23, "rev-vdW-DF2": 0.21}, {"member": "Mn_Hf–v_S", "note": "HSE06's gap is 2.18 eV.", "HSE06": -0.28, "screened hybrid": -0.21, "r²SCAN+rVV10": 0.0, "rev-vdW-DF2": 0.22}, {"member": "Fe_Hf–v_S", "note": "HSE06's gap is 2.18 eV.", "HSE06": -0.19, "screened hybrid": -0.05, "r²SCAN+rVV10": 0.03, "rev-vdW-DF2": -0.05}, {"member": "Co_Hf–v_S", "note": "HSE06's gap is 2.18 eV.", "HSE06": -0.71, "screened hybrid": -0.64, "r²SCAN+rVV10": -0.39, "rev-vdW-DF2": -0.04}, {"member": "Ni_Hf–v_S", "note": "HSE06's gap is 2.18 eV.", "HSE06": -0.71, "screened hybrid": -0.66, "r²SCAN+rVV10": -0.41, "rev-vdW-DF2": -0.11}, {"member": "Y_Hf–v_S", "note": "HSE06's gap is 2.18 eV. A carrier spreads over the cell, so this is a shallow, band-like level whose depth is mostly set by the cell's size, above all in the screened hybrid. In r²SCAN+rVV10 it moves by +0.07 eV from Γ to the zone's boundary.", "HSE06": 0.83, "screened hybrid": 0.85, "r²SCAN+rVV10": 0.59, "rev-vdW-DF2": 0.4}, {"member": "Zr_Hf–v_S", "note": "HSE06's gap is 2.18 eV. A carrier spreads over the cell, so this is a shallow, band-like level whose depth is mostly set by the cell's size, above all in the screened hybrid. In r²SCAN+rVV10 it moves by +0.09 eV from Γ to the zone's boundary.", "HSE06": 0.81, "screened hybrid": 0.85, "r²SCAN+rVV10": 0.58, "rev-vdW-DF2": 0.38}, {"member": "Nb_Hf–v_S", "note": "HSE06's gap is 2.18 eV.", "HSE06": 0.51, "screened hybrid": 0.47, "r²SCAN+rVV10": 0.38, "rev-vdW-DF2": 0.29}, {"member": "Mo_Hf–v_S", "note": "HSE06's gap is 2.18 eV. In rev-vdW-DF2 a carrier spreads over the cell, unlike in HSE06.", "HSE06": 0.64, "screened hybrid": 0.59, "r²SCAN+rVV10": 0.51, "rev-vdW-DF2": 0.43}, {"member": "Ru_Hf–v_S", "note": "HSE06's gap is 2.18 eV.", "HSE06": -0.21, "screened hybrid": -0.22, "r²SCAN+rVV10": -0.3, "rev-vdW-DF2": -0.43}, {"member": "Sn_Hf–v_S", "note": "HSE06's gap is 2.18 eV. In HSE06 the charge +1 is never the lowest (negative U).", "HSE06": -0.28, "screened hybrid": -0.31, "r²SCAN+rVV10": -0.35, "rev-vdW-DF2": -0.51}, {"member": "Ta_Hf–v_S", "note": "HSE06's gap is 2.18 eV. In rev-vdW-DF2 a carrier spreads over the cell, unlike in HSE06.", "HSE06": 0.64, "screened hybrid": 0.61, "r²SCAN+rVV10": 0.5, "rev-vdW-DF2": 0.37}, {"member": "W_Hf–v_S", "note": "HSE06's gap is 2.18 eV.", "HSE06": 0.66, "screened hybrid": 0.65, "r²SCAN+rVV10": 0.49, "rev-vdW-DF2": 0.24}, {"member": "Re_Hf–v_S", "note": "HSE06's gap is 2.18 eV.", "HSE06": 0.23, "screened hybrid": 0.21, "r²SCAN+rVV10": 0.12, "rev-vdW-DF2": -0.07}], "agreement": {"margin": 0.1, "all methods": {"on_each_member's_sign": {"agree": 14, "disagree": 1, "too_close_to_tell": 4}, "on_each_pair's_order": {"agree": 116, "disagree": 8, "too_close_to_tell": 47}}, "screened hybrid against HSE06": {"on_each_member's_sign": {"agree": 18, "disagree": 0, "too_close_to_tell": 1}, "on_each_pair's_order": {"agree": 150, "disagree": 0, "too_close_to_tell": 21}, "mean_difference": 0.00421, "mean_absolute_difference_as_percent_of_the_mean_size": 8.8, "mean_absolute_difference_in_changes_between_members_as_percent_of_their_mean_size": 9.8}, "r²SCAN+rVV10 against HSE06": {"on_each_member's_sign": {"agree": 17, "disagree": 0, "too_close_to_tell": 2}, "on_each_pair's_order": {"agree": 135, "disagree": 1, "too_close_to_tell": 35}, "mean_difference": -0.0347, "mean_absolute_difference_as_percent_of_the_mean_size": 31.6, "mean_absolute_difference_in_changes_between_members_as_percent_of_their_mean_size": 31.2}, "rev-vdW-DF2 against HSE06": {"on_each_member's_sign": {"agree": 13, "disagree": 1, "too_close_to_tell": 4}, "on_each_pair's_order": {"agree": 101, "disagree": 7, "too_close_to_tell": 45}, "mean_difference": -0.103, "mean_absolute_difference_as_percent_of_the_mean_size": 65.1, "mean_absolute_difference_in_changes_between_members_as_percent_of_their_mean_size": 63.3}}}, {"quantity": "the (0/-1) level, in eV above the middle of each method's own gap", "methods_and_checks": ["Plane-wave DFT, of single defects or pairs in free-standing monolayers, in cells of 72 to 252 sites at Γ, with no spin–orbit coupling. Each charge's lowest shape and spin was searched for, and charged cells are corrected to a lone defect. HSE06, r²SCAN+rVV10 and rev-vdW-DF2 are relaxed on their own lattices. The screened hybrid, whose exact exchange follows the sheet's screening, is a single point on HSE06's structure. X_Y is X on a site of Y, v a vacancy, ad an adatom and i an interstitial. The levels missed their lab check, by about 15% of the gap against 12 that were measured on substrates, and ordered those no better than chance. HSE06's type of doping was right in 24 of 26 cases. No formation energy was checked against a measurement."], "members": [{"member": "v_Hf–v_S", "note": "HSE06's gap is 2.18 eV. In HSE06 the charge -1 is never the lowest (negative U).", "HSE06": 0.89, "screened hybrid": 0.72, "r²SCAN+rVV10": 0.63, "rev-vdW-DF2": 0.61}, {"member": "Al_Hf–v_S", "note": "No such level was found in or near the gap."}, {"member": "Si_Hf–v_S", "note": "No such level was found in or near the gap."}, {"member": "Ti_Hf–v_S", "note": "No such level was found in or near the gap."}, {"member": "V_Hf–v_S", "note": "No such level was found in or near the gap."}, {"member": "Cr_Hf–v_S", "note": "No such level was found in or near the gap."}, {"member": "Mn_Hf–v_S", "note": "No such level was found in or near the gap."}, {"member": "Fe_Hf–v_S", "note": "HSE06's gap is 2.18 eV. At the charge -1 the carrier is lower when spread over the cell in HSE06, where a higher state that holds it is counted.", "HSE06": 1.4, "screened hybrid": 1.22, "r²SCAN+rVV10": 0.94, "rev-vdW-DF2": 0.59}, {"member": "Co_Hf–v_S", "note": "HSE06's gap is 2.18 eV.", "HSE06": 1.12, "screened hybrid": 0.9, "r²SCAN+rVV10": 0.62, "rev-vdW-DF2": 0.25}, {"member": "Ni_Hf–v_S", "note": "HSE06's gap is 2.18 eV. At the charge -1, r²SCAN+rVV10 has another shape or spin than HSE06, and rev-vdW-DF2 starts from that.", "HSE06": 1.18, "screened hybrid": 1.2, "r²SCAN+rVV10": 0.95, "rev-vdW-DF2": 0.54}, {"member": "Y_Hf–v_S", "note": "HSE06's gap is 2.18 eV. A carrier spreads over the cell at one of the two charges, so this value depends on the cell's size.", "HSE06": 1.6, "screened hybrid": 1.5}, {"member": "Zr_Hf–v_S", "note": "No such level was found in or near the gap."}, {"member": "Nb_Hf–v_S", "note": "HSE06's gap is 2.18 eV. At the charge -1 the carrier is lower when spread over the cell in HSE06 and r²SCAN+rVV10, where a higher state that holds it is counted.", "HSE06": 1.36, "screened hybrid": 1.3, "r²SCAN+rVV10": 1.13}, {"member": "Mo_Hf–v_S", "note": "HSE06's gap is 2.18 eV. In rev-vdW-DF2 a carrier spreads over the cell, unlike in HSE06.", "HSE06": 1.21, "screened hybrid": 1.23, "r²SCAN+rVV10": 1.0, "rev-vdW-DF2": 0.5}, {"member": "Ru_Hf–v_S", "note": "HSE06's gap is 2.18 eV.", "HSE06": 0.97, "screened hybrid": 0.88, "r²SCAN+rVV10": 0.81, "rev-vdW-DF2": 0.71}, {"member": "Sn_Hf–v_S", "note": "No such level was found in or near the gap."}, {"member": "Ta_Hf–v_S", "note": "HSE06's gap is 2.18 eV. The defect overlaps its images, so this value depends on the cell's size. In r²SCAN+rVV10 it moves by +0.21 eV from Γ to the zone's boundary. In rev-vdW-DF2 a carrier spreads over the cell, unlike in HSE06. At the charge -1, r²SCAN+rVV10 has another shape or spin than HSE06, and rev-vdW-DF2 starts from that. At the charge -1 the carrier is lower when spread over the cell in HSE06 and r²SCAN+rVV10, where a higher state that holds it is counted.", "HSE06": 1.37, "screened hybrid": 1.37, "r²SCAN+rVV10": 1.07, "rev-vdW-DF2": 0.74}, {"member": "W_Hf–v_S", "note": "HSE06's gap is 2.18 eV.", "HSE06": 1.05, "screened hybrid": 1.02, "r²SCAN+rVV10": 0.91, "rev-vdW-DF2": 0.68}, {"member": "Re_Hf–v_S", "note": "HSE06's gap is 2.18 eV.", "HSE06": 0.77, "screened hybrid": 0.75, "r²SCAN+rVV10": 0.62, "rev-vdW-DF2": 0.41}], "agreement": {"margin": 0.1, "all methods": {"on_each_member's_sign": {"agree": 11, "disagree": 0}, "on_each_pair's_order": {"agree": 24, "disagree": 9, "too_close_to_tell": 22}}, "screened hybrid against HSE06": {"on_each_member's_sign": {"agree": 11, "disagree": 0}, "on_each_pair's_order": {"agree": 40, "disagree": 0, "too_close_to_tell": 15}, "mean_difference": -0.0755, "mean_absolute_difference_as_percent_of_the_mean_size": 7.0, "mean_absolute_difference_in_changes_between_members_as_percent_of_their_mean_size": 33.7}, "r²SCAN+rVV10 against HSE06": {"on_each_member's_sign": {"agree": 10, "disagree": 0}, "on_each_pair's_order": {"agree": 26, "disagree": 1, "too_close_to_tell": 18}, "mean_difference": -0.264, "mean_absolute_difference_as_percent_of_the_mean_size": 23.3, "mean_absolute_difference_in_changes_between_members_as_percent_of_their_mean_size": 54.3}, "rev-vdW-DF2 against HSE06": {"on_each_member's_sign": {"agree": 9, "disagree": 0}, "on_each_pair's_order": {"agree": 11, "disagree": 9, "too_close_to_tell": 16}, "mean_difference": -0.548, "mean_absolute_difference_as_percent_of_the_mean_size": 49.5, "mean_absolute_difference_in_changes_between_members_as_percent_of_their_mean_size": 109.4}}}]}